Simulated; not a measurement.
{"series": "Knocking the modifier's own atom off bare Ru(0001), along the normal (4 in the cell, or 5.3 per nm²)", "what_changes": "the modifier, and with it the site", "about": "These values are gathered from the members' own records, and the series may have further members that aren't given here. A pair of members is compared in the methods that have both. The methods disagree on it if two put it in opposite orders, each by more than any stated margin, and it's otherwise too close to tell if one is within that margin. Signs are counted likewise. A percentage is null where the mean size is within the margin. Agreement between methods doesn't show that they're right.", "quantities": [{"quantity": "the least kick that takes it off, in eV", "methods_and_checks": ["Molecular dynamics in r²SCAN in VASP, on few k-points, with each threshold found to within 3%. Where surfaces are compared, each has one site, chosen for its few bonds to the host, and beside a foreign atom if any is. It needn't be the easiest site. A group's atoms all get the same velocity, and the threshold for a recoil of just one of them could be quite different. A sample was searched again in other functionals. Three thresholds in r²SCAN were checked against electron-beam damage. A threshold's largest part is the energy to free an atom, which was checked by 24 elements' cohesive energies, without zero-point or spin–orbit terms. In r²SCAN those are a mean of 0.36 eV (6%) off, and the differences between elements 0.51 eV (25%), of which 94% have the right sign. The three thresholds meet the marks that were set beforehand, but those differences miss theirs, of 20%, so a comparison between elemental solids is rough."], "members": [{"member": "added Cl: Cl from atom 42, with 3 bonds to Ru", "r²SCAN": 3.96}, {"member": "added H: H from atom 60, with 3 bonds to Ru", "r²SCAN": 2.96}, {"member": "added O: O from atom 62, with 3 bonds to Ru", "r²SCAN": 5.51}]}, {"quantity": "the frozen removal energy, in eV", "methods_and_checks": ["In VASP, on few k-points. The energy to take the kicked atoms far away with every atom frozen, theirs and the slab's, as single points on the r²SCAN structure. The slab and the free atoms are each neutral, and each the lowest that a few starting spins led to. The other methods start from r²SCAN's electronic states, and only rVV10 has long-range dispersion. Nothing relaxes, so it's more than a desorption energy. It can't be measured."], "members": [{"member": "added Cl: Cl from atom 42, with 3 bonds to Ru", "r²SCAN": 3.91, "r²SCAN+rVV10": 4.12, "PBEsol": 4.27, "RPBE": 3.39}, {"member": "added H: H from atom 60, with 3 bonds to Ru", "r²SCAN": 2.94, "r²SCAN+rVV10": 2.99, "PBEsol": 3.09, "RPBE": 2.67}, {"member": "added O: O from atom 62, with 3 bonds to Ru", "r²SCAN": 5.37, "r²SCAN+rVV10": 5.5, "PBEsol": 6.12, "RPBE": 4.96}], "agreement": {"margin": 0.1, "all methods": {"on_each_member's_sign": {"agree": 3, "disagree": 0}, "on_each_pair's_order": {"agree": 3, "disagree": 0}}, "r²SCAN+rVV10 against r²SCAN": {"on_each_member's_sign": {"agree": 3, "disagree": 0}, "on_each_pair's_order": {"agree": 3, "disagree": 0}, "mean_difference": 0.13, "mean_absolute_difference_as_percent_of_the_mean_size": 3.2, "mean_absolute_difference_in_changes_between_members_as_percent_of_their_mean_size": 6.6}, "PBEsol against r²SCAN": {"on_each_member's_sign": {"agree": 3, "disagree": 0}, "on_each_pair's_order": {"agree": 3, "disagree": 0}, "mean_difference": 0.42, "mean_absolute_difference_as_percent_of_the_mean_size": 10.3, "mean_absolute_difference_in_changes_between_members_as_percent_of_their_mean_size": 24.7}, "RPBE against r²SCAN": {"on_each_member's_sign": {"agree": 3, "disagree": 0}, "on_each_pair's_order": {"agree": 3, "disagree": 0}, "mean_difference": -0.4, "mean_absolute_difference_as_percent_of_the_mean_size": 9.8, "mean_absolute_difference_in_changes_between_members_as_percent_of_their_mean_size": 10.3}}}]}